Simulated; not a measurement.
{"formula": "NaTlMoBr6", "space_group": "P-31c", "property": "altermagnetism and spin splitting", "method": {"name": "r²SCAN+U+rVV10 (U = 2.7 eV on Mo)", "program": "dft", "known_error": "Its classing of a given order agreed with a second analysis for all 137 antiferromagnets in our tests, so it is as sure as the calculated order and structure."}, "notes": ["The values leave out spin–orbit coupling.", "The remaining notes are on the crystal's structure and ground state.", "r²SCAN+U+rVV10 can choose the wrong magnetic order, or give one to a crystal that really has none."], "caution": "The crystal's structure or ground state is in some doubt; see the notes after the results.", "structure": {"cell": {"a": 7.194, "c": 12.134}, "sites": [["Na", "2c", "1/3", "2/3", 0.25], ["Tl", "2a", 0, 0, 0.25], ["Mo", "2d", "2/3", "1/3", 0.25], ["Br", "12i", 0.0358, 0.3731, 0.6242]], "relaxed_in": "r²SCAN+U+rVV10 (U = 2.7 eV on Mo)", "starting_structure": "a calculated one from the Alexandria database"}, "values": {"is_altermagnet": false, "largest_spin_moment_within_a_sphere_μB": 2.23}, "ground_state": {"method": "r²SCAN+U+rVV10", "program": "dft", "energy_above_hull_meV_per_atom": 26, "magnetic_order": "antiferromagnetic"}, "notes_on_the_results": {"notes": ["In the calculated order, spins are parallel out to 7.19 Å, and opposed in all of the Mo–Mo pairs at 7.35 Å and in all at 10.29 Å. The real crystal's pattern can be another.", "It isn't an altermagnet, since an inversion takes one spin's atoms to the other's, which makes the two spins' bands the same at every k-point. None of the orders that were searched is one.", "The remaining notes are on the crystal's structure and ground state.", "The crystal's relaxation moved far from the starting structure.", "The gap in r²SCAN+U+rVV10 may be too narrow, but a U on Mo or W can also open a gap in a crystal that is really a metal."]}}